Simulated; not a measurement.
{"formula": "Fe2Ir6Zn", "space_group": "P4_2/mnm", "property": "Mössbauer parameters", "of": {"nucleus": "193Ir"}, "method": {"name": "r²SCAN", "program": "dft", "known_error": "These runs use the DFT code's usual PAW data, as the ground state did."}, "notes": ["The hyperfine field rests on the calculated magnetic order, leaves out its orbital and dipolar parts, which can be as large, and isn't given as a value. It has hardly been tested at this nucleus, and may be several times off.", "Spin–orbit coupling is left out, which can move the gradients at and beside Ir. In our tests it moved some heavy elements' by next to nothing, and Bi's in Bi₂Se₃ by over half.", "The gradients are those of the magnetic state, whose order, uneven filling of the orbitals or slight distortion can give a site a gradient or an asymmetry that the structure's symmetry forbids.", "Where the asymmetry is near 1, the signs and Vzz's axis say little.", "The line was fitted to shifts from −2.26 to +0.26 mm/s, so one outside that range may be further off.", "The remaining notes are on the crystal's structure and ground state.", "r²SCAN puts the magnetic metals Cr, Fe and Co too low in energy beside many of their compounds, so one that has been made can seem unstable, most of all where that element is among its competing phases.", "r²SCAN can give a metal moments that are too large, or that the real one lacks, and can choose the wrong order."], "caution": "The crystal's structure or ground state is in some doubt; see the notes after the results.", "values": {"sites": {"Ir1": {"isomer_shift_mm_per_s": 0.2, "quadrupole_splitting_mm_per_s": 1.05, "Vzz_1e21_V_per_m2": 6.01, "asymmetry": 0.93, "Vzz_axis": "at right angles to c", "contact_hyperfine_field_T": null}, "Ir2": {"isomer_shift_mm_per_s": 0.29, "quadrupole_splitting_mm_per_s": 0.81, "Vzz_1e21_V_per_m2": 5.17, "asymmetry": 0.31, "Vzz_axis": "at right angles to c", "contact_hyperfine_field_T": null}}, "mean_isomer_shift_mm_per_s": 0.26}, "structure": {"cell": {"a": 8.062, "c": 3.821}, "sites": [["Fe", "4f", 0.3282, 0.3282, 0], ["Ir", "4g", 0.3319, 0.6681, 0], ["Ir", "8i", 0.0033, 0.6651, 0], ["Zn", "2a", 0, 0, 0]], "relaxed_in": "r²SCAN", "starting_structure": "a calculated one from the Alexandria database"}, "ground_state": {"method": "r²SCAN", "program": "dft", "energy_above_hull_meV_per_atom": 95, "magnetic_order": "ferromagnetic", "kind_of_order_is_decided_in_this_method": false}, "notes_on_the_results": {"notes": ["The parameters are for atoms at rest. Velocities are for the γ ray of 73 keV. The splitting has the sign of eQVzz, for the ground level's tabulated quadrupole moment Q of +751 mb (Stone, IAEA, INDC(NDS)-0833, 2021). A site's number counts its element's sites in the structure's order.", "At Ir1 the calculation gives a contact hyperfine field of −52.2 T, counted as positive along the crystal's net spin moment.", "At Ir2 the calculation gives a contact hyperfine field of −48.5 T, counted as positive along the crystal's net spin moment.", "By Löwdin's projections in the DFT code, Ir1's d orbitals hold 8.04 electrons, and dxy + dx²−y² − (dxz + dyz)/2 − dz² is −0.12, with z along the axis of Vzz; Ir2's d orbitals hold 7.98 electrons, and dxy + dx²−y² − (dxz + dyz)/2 − dz² is −0.06, with z along the axis of Vzz. These counts move charge from anions to cations, so they compare only between sites with like neighbours, and to about 0.03 electron. A positive imbalance makes Vzz more positive, but uneven p orbitals, which aren't counted, often outweigh it.", "The isomer shift is against Ir metal, from the density at the nucleus by a straight line that is fitted to the measured shifts of 7 sites. So few sites make the known error itself unsure, and five of them are complex ions, which we calculated in salts of our own choice.", "The remaining notes are on the crystal's structure and ground state.", "The magnetic order is undecided, since the lowest states are too close to rank with confidence."]}, "run_times": {"this_property": ["r²SCAN single point with electric field gradients (18 atoms, 704 k-points, spin-polarised): 67 s on 16 vCPUs (Intel Xeon).", "r²SCAN single point with electric field gradients on a coarser k-mesh as a check (18 atoms, 350 k-points, spin-polarised): 3.7 min on 4 vCPUs (Intel Xeon).", "r²SCAN single point (18 atoms, 350 k-points, spin-polarised): 63 s on 16 vCPUs (Intel Xeon).", "Together these used 49 vCPU-minutes."]}}